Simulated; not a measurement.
{"formula": "La3Ir2Ge3", "space_group": "Cmcm", "property": "electric field gradients and quadrupole couplings", "method": {"name": "r²SCAN", "program": "dft", "known_error": "These runs use's own PAW data, which differ from the ground state's."}, "notes": ["The gradients are for atoms at rest. Vzz is the tensor's principal value of largest size. A coupling is the size of eQVzz/h, for the isotope's tabulated quadrupole moment Q (Stone, IAEA, INDC(NDS)-0833, 2021). A site's number counts its element's sites in the structure's order.", "Spin–orbit coupling is left out, which can move the gradients at and beside Ir. In our tests it moved some heavy elements' by next to nothing, and Bi's in Bi₂Se₃ by over half.", "At La1, La2, Ge1 and Ge2, a coarser mesh of k-points may change the gradient by up to a quarter, or by 0.04 × 10²¹ V/m² where it is small."], "caution": "Some of these results are doubtful; see the notes after them.", "structure": {"cell": {"a": 4.328, "b": 11.377, "c": 14.993}, "sites": [["La", "4c", 0, 0.1486, 0.25], ["La", "8f", 0, 0.4252, 0.1059], ["Ir", "8f", 0, 0.2867, 0.606], ["Ge", "4c", 0, 0.8456, 0.25], ["Ge", "8f", 0, 0.1516, 0.0364]], "relaxed_in": "r²SCAN", "starting_structure": "a calculated one from the Alexandria database"}, "values": {"sites": {"La1": {"Vzz_1e21_V_per_m2": 6.63, "asymmetry": 0.93, "isotope": "139La", "quadrupole_coupling_size_MHz": 33.0, "highest_NQR_line_MHz": 6.41}, "La2": {"Vzz_1e21_V_per_m2": -8.9, "asymmetry": 0.79, "isotope": "139La", "quadrupole_coupling_size_MHz": 44.3, "highest_NQR_line_MHz": 8.86}, "Ir": {"Vzz_1e21_V_per_m2": 21.1, "asymmetry": 0.01, "Vzz_axis": "towards a neighbouring Ge", "isotope": "191Ir", "quadrupole_coupling_size_MHz": 415, "highest_NQR_line_MHz": 208}, "Ge1": {"Vzz_1e21_V_per_m2": -3.36, "asymmetry": 0.96, "isotope": "73Ge", "quadrupole_coupling_size_MHz": 15.9, "highest_NQR_line_MHz": 2.44}, "Ge2": {"Vzz_1e21_V_per_m2": 11.2, "asymmetry": 0.39, "isotope": "73Ge", "quadrupole_coupling_size_MHz": 53.2, "highest_NQR_line_MHz": 8.76}}}, "ground_state": {"method": "r²SCAN", "program": "dft", "energy_above_hull_meV_per_atom": 37, "magnetic_order": "none"}, "notes_on_the_results": {"notes": ["Among the atoms of Ir, Vzz lies along 2 different directions.", "By Löwdin's projections in the DFT code, Ir's d orbitals hold 8.04 electrons, and dxy + dx²−y² − (dxz + dyz)/2 − dz² is −0.03, with z along the axis of Vzz. These counts move charge from anions to cations, so they compare only between sites with like neighbours, and to about 0.03 electron. A positive imbalance makes Vzz more positive, but uneven p orbitals, which aren't counted, often outweigh it.", "The gradient at Ir is less sure than the known error says.", "Where the asymmetry is near 1, Vzz's sign and axis say little."]}, "run_times": {"this_property": ["r²SCAN single point with electric field gradients (16 atoms, 480 k-points): 2.4 min on 4 vCPUs (Intel Xeon).", "r²SCAN single point with electric field gradients on a coarser k-mesh as a check (16 atoms, 288 k-points): 2.2 min on 4 vCPUs (Intel Xeon).", "r²SCAN single point (16 atoms, 288 k-points): 25 s on 16 vCPUs (AMD EPYC).", "Together these used 25 vCPU-minutes."]}}